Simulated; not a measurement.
{"formula": "Ca2InGaS5", "space_group": "Cmc2_1", "property": "piezoelectric response", "method": {"name": "r²SCAN, from the Berry phases and stresses of strained cells, the Born charges and the vibrations at Γ, at 0 K", "program": "dft", "known_error": "In our tests of r²SCAN on three crystals like wurtzite, d₃₃ was 2 to 20% from the measured one, and a soft crystal's coefficients, or those whose electrons' and atoms' parts largely cancel, can be much further off."}, "notes": ["The coefficients are the independent ones of one domain, in Voigt's notation, with x along a and y in the plane of a and b. e is for a held strain, and d for a free crystal. Both change sign in the inverted crystal.", "The remaining notes are on the crystal's structure and ground state.", "The gap in r²SCAN is typically 20 to 30% too narrow, by our tests."], "caution": "Some of these results are doubtful; see the notes after them.", "structure": {"cell": {"a": 3.775, "b": 17.378, "c": 11.868}, "sites": [["Ca", "4a", 0, 0.1084, 0], ["Ca", "4a", 0, 0.1234, 0.3584], ["In", "4a", 0, 0.2175, 0.6403], ["Ga", "4a", 0, 0.4418, 0.2315], ["S", "4a", 0, 0.0451, 0.6221], ["S", "4a", 0, 0.2829, 0.9905], ["S", "4a", 0, 0.3153, 0.2895], ["S", "4a", 0, 0.3603, 0.6723], ["S", "4a", 0, 0.5006, 0.3976]], "relaxed_in": "r²SCAN", "starting_structure": "a calculated one from the Alexandria database"}, "values": {"largest_longitudinal_e_C_per_m2": 0.61, "largest_longitudinal_d_pC_per_N": null, "largest_shear_d_pC_per_N": null, "size_of_hydrostatic_d_pC_per_N": 11.3, "largest_longitudinal_g_mV_m_per_N": null, "largest_thickness_coupling_k2_percent": 2.7, "largest_shear_thickness_coupling_k2_percent": null, "largest_clamped_film_e31f_C_per_m2": 0.62, "largest_harvesting_figure_GPa": null, "e_C_per_m2": {"e15": 0.29, "e24": 0.26, "e31": 0.27, "e32": 0.83, "e33": 0.35}, "d_pC_per_N": null, "elastic_constants_GPa": {"C11": 135, "C12": 35.0, "C13": 23.6, "C22": 54.9, "C23": 51.3, "C33": 62.7, "C44": 27.0, "C55": 33.6, "C66": 28.7}}, "ground_state": {"method": "r²SCAN", "program": "dft", "energy_above_hull_meV_per_atom": 37, "magnetic_order": "none"}, "notes_on_the_results": {"notes": ["Strain coefficients, for a free crystal, as calculated but too unsure to count: d₁₅ = 8.5, d₂₄ = 9.8, d₃₁ = −4.9, d₃₂ = 48.0 and d₃₃ = −31.9 pC/N.", "The longitudinal e is largest in size along (x, y, z) = (0.00, 0.74, 0.67), at +0.61 C/m². Of that, −0.16 comes from the electrons with the atoms held, and +0.77 from the atoms' shifts.", "A plate's most nearly longitudinal thickness vibration has a coupling k² of up to 2.7%, with the plate's normal along (x, y, z) = (0.00, 0.73, 0.69). Along it, the static permittivity with the cell held is 17.9, and the stiffness against stretching is 82 GPa. A shear thickness vibration's k² is too unsure to count as a result, since a small error in the forces would change it by more than a quarter.", "In a film that its substrate holds in the plane, the transverse coefficient e₃₁,f, which is the charge on its faces for a stretch in the plane, is up to 0.62 C/m² in size, with the film's normal along (x, y, z) = (0.00, 0.48, 0.88). With that normal, e₃₁,f is +0.62 C/m² for a stretch along (x, y, z) = (0.00, 0.88, −0.48), against +0.03 for one across that. Of the +0.62, −0.10 comes from the electrons with the atoms held, and +0.72 from the atoms' shifts, to which the vibration at 48 cm⁻¹ (43% In, 28% S, 16% Ga and 13% Ca, by kinetic energy) gives +0.80. Its square over the permittivity is too unsure to count as a result, since a small error in the forces would change that by more than a quarter.", "The strain coefficients d are too unsure to count one by one, since together they would change by more than a quarter with C₁₁, C₂₂, … C₆₆ each 1 GPa stiffer and the vibrations stiffer by their likely error. Most of that change comes from the vibrations, the lowest of which is at 48 cm⁻¹. So stiffened, the largest longitudinal d would be 15.4 pC/N, a plate's largest voltage coefficient g would be 91.3 mV m/N and the largest shear coefficient would be 35.3 pC/N. The hydrostatic coefficient, which is the polarisation that an equal pressure on all sides gives, is less sensitive, and is 11.3 pC/N in size. The least principal strain coefficient for a field along the polar axis is too unsure to count as a result, since a small error in the forces would change it by more than a quarter.", "Those oversensitive figures came out as follows: the shear k² 5.3%, e₃₁,f²/ε 2.3 GPa, the largest longitudinal d 31.9 pC/N, a plate's largest g 170.3 mV m/N, the largest shear coefficient 63.5 pC/N and the least principal strain coefficient −31.9 pC/N."]}, "run_times": {"this_property": ["r²SCAN DFPT Γ-point phonons, permittivity and Born charges with their ground state (18 atoms, 81 k-points, further k-points of its own for the field's response): 1.9 min on 16 vCPUs (Intel Xeon).", "r²SCAN single point with Berry-phase polarisation, 7 runs (18 atoms, 147 k-points): 14 to 23 s each on 16 vCPUs, summing to 2.1 min.", "Together these used 64 vCPU-minutes."]}}